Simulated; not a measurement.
{"formula": "Zr2CoZn", "space_group": "P4/mmm", "property": "relaxed structure and formation energy", "method": {"name": "r²SCAN", "program": "dft", "known_error": "On magnetic metals in our tests, it missed measured formation enthalpies by 0.08 eV per atom and volumes by 2% on average. Its competing phases and elements may have used any of our builds. Put on one zero, their energies agreed within 0.13 meV per atom in nine of ten, but about one magnetic run in fifty ended in another state."}, "notes": ["A learned potential took the relaxation's first steps, and DFT finished it. No distortion of lower symmetry was looked for, except any that an order of spins or orbitals brings, so the crystal may be unstable against one.", "The hull is built from a list of measured and predicted phases of these elements, in the same method. Most of those were relaxed by a learned potential and then loosely by DFT, which in a few left the potential's cell as it was.", "In our tests the cohesive energies of 22 transition metals missed by 0.4 eV per atom on average, and a compound carries its elements' errors in proportion.", "The states at the Fermi level are averaged over about 0.1 eV.", "The formation energy is relative to ω-Zr (lower in r²SCAN than its usual form), ferromagnetic fcc Co (lower in r²SCAN than its usual form) and hcp Zn.", "Our list of phases has no other structure of this formula, so none was compared.", "r²SCAN puts the magnetic metals Cr, Fe and Co too low in energy beside many of their compounds, so one that has been made can seem unstable, most of all where that element is among its competing phases. In our tests, the formation energies of CoSb, Co₂P, Zr₂Co, HfCo₂, FeGe, FeSi and Cr₃Si lay about 0.1 to 0.2 eV per atom above measured ones, but those of Pt's alloys with Cr or Fe (CrPt₃, FePt, FePt₃ and Fe₃Pt) lay about as far below.", "r²SCAN can give a metal moments that are too large, or that the real one lacks, and can choose the wrong order."], "values": {"formation_energy_eV_per_atom": -0.302, "energy_above_hull_meV_per_atom": 18, "cohesive_energy_eV_per_atom": 4.7, "band_gap_eV": 0.0, "states_at_fermi_level_per_eV_per_atom": 0.5, "unenhanced_sommerfeld_coefficient_mJ_per_K2_per_mol_of_atoms": 1.18, "density_g_per_cm3": 7.29, "volume_Å3_per_atom": 17.48, "magnetic_order": "antiferromagnetic", "kind_of_order_is_decided_in_this_method": true, "net_moment_μB_per_formula_unit": 0.0, "dimensions_of_bonding": 3, "is_polar": false, "nearest_neighbours_Å": {"Zr–Co": 2.79, "Zr–Zn": 2.87}, "neighbours": {"Zr": "4 Co at 2.79 Å, 4 Zn at 2.87 Å and 6 Zr (1 at 3.19, 4 at 3.25 and 1 at 3.45 Å)", "Co": "8 Zr at 2.79 Å, 4 Co at 3.25 Å and 2 Zn at 3.32 Å", "Zn": "8 Zr at 2.87 Å, 4 Zn at 3.25 Å and 2 Co at 3.32 Å"}, "lowest_mixture_of_other_formulas": [{"formula": "ZrCo", "space_group": "Pm-3m", "share_of_atoms": 0.5, "formation_energy_eV_per_atom": -0.318, "structure_is_from": "the Materials Project"}, {"formula": "ZrZn", "space_group": "Pm-3m", "share_of_atoms": 0.5, "formation_energy_eV_per_atom": -0.322, "structure_is_from": "the Materials Project"}], "energy_above_that_mixture_meV_per_atom": 18}, "structure": {"cell": {"a": 3.247, "c": 6.634}, "sites": [["Zr", "2g", 0, 0, 0.2401], ["Co", "1c", 0.5, 0.5, 0], ["Zn", "1d", 0.5, 0.5, 0.5]], "relaxed_in": "r²SCAN", "before_relaxation": {"source": "a calculated one from the Alexandria database", "space_group": "P4/mmm", "cell": {"a": 3.26, "c": 6.551}, "sites": [["Zr", "2g", 0, 0, 0.2352], ["Co", "1c", 0.5, 0.5, 0], ["Zn", "1d", 0.5, 0.5, 0.5]]}}, "run_times": {"relaxation_and_ground_state": ["The learned potential PET-OMat, first guess at the structure, which DFT may not use (4 atoms): 17 s on 4 vCPUs (AMD EPYC).", "r²SCAN single point, 8 runs: from 4 s (4 atoms, 128 k-points, spin-polarised) to 21 s (8 atoms, 288 k-points, spin-polarised, light settings) on 4 vCPUs (AMD EPYC), summing to 1.7 min.", "r²SCAN single point, 2 runs (spin-polarised): 14 s (8 atoms, 1,536 k-points) and 17 s (16 atoms, 144 k-points, light settings) on 16 vCPUs (AMD EPYC).", "r²SCAN relaxation (4 atoms, 512 k-points, spin-polarised, 5 steps): 19 s on 4 vCPUs (AMD EPYC).", "r²SCAN relaxation, 3 runs (spin-polarised, 5 steps): from 11 s (4 atoms, 2,800 k-points) to 17 s (4 atoms, 3,072 k-points) on 16 vCPUs (AMD EPYC), summing to 40 s.", "r²SCAN single point with band energies (8 atoms, 1,536 k-points, bands at 169 k-points, spin-polarised): 25 s on 16 vCPUs (AMD EPYC).", "Together these used 35 vCPU-minutes."]}}